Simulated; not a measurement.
{"formula": "Na2CoPd2O6", "space_group": "C2/m", "property": "magnetic ground state among collinear orders", "method": {"name": "r²SCAN+U (U = 2.3 eV on Co)", "program": "dft", "known_error": "On oxides and halides with a U in our tests, it told rightly whether a magnet has a net moment or is an antiferromagnet in 158 of 184, missed measured ordered moments by 0.3 μB on average, and gave an order to 10 of 11 that really have none. Its competing phases and elements may have used any of our builds. Put on one zero, their energies agreed within 0.13 meV per atom in nine of ten, but about one magnetic run in fifty ended in another state."}, "notes": ["The moments are spins alone, and a site's is that within a sphere whose radius is about 0.4 of its atom's shortest bond.", "A label such as O1 counts that element's sites, in the structure's order.", "In our tests on oxides, the gap in r²SCAN with a U missed measured ones by 0.5 eV on average, and was about as often too wide as too narrow."], "caution": "Some of these results are doubtful; see the notes after them.", "values": {"magnetic_order": "antiferromagnetic", "kind_of_order_is_decided_in_this_method": true, "net_moment_μB_per_formula_unit": 0.0, "site_moments_μB": {"Co": [2.59, -2.59], "O1": [0.05, -0.05], "O2": [0.05, -0.05]}, "list_of_orders": [{"order": "the ground state's order (spins opposed in none of the Co–Co pairs at 5.23 Å, all at 5.29 Å and all at 5.64 Å)", "energy_meV_per_magnetic_atom": -0.7}, {"order": "spins opposed in all of the Co–Co pairs at 5.23 Å, half at 5.29 Å and none at 5.64 Å", "energy_meV_per_magnetic_atom": -0.6}, {"order": "spins opposed in none of the Co–Co pairs at 5.23 Å, all at 5.29 Å and none at 5.64 Å", "energy_meV_per_magnetic_atom": -0.5}, {"order": "spins opposed in all of the Co–Co pairs at 5.23 Å, half at 5.29 Å and all at 5.64 Å", "energy_meV_per_magnetic_atom": -0.5}, {"order": "parallel spins", "energy_meV_per_magnetic_atom": 0}]}, "structure": {"cell": {"a": 5.233, "b": 9.195, "c": 5.642, "beta": 107.84}, "sites": [["Na", "4g", 0, 0.1637, 0], ["Co", "2c", 0, 0, 0.5], ["Pd", "4h", 0, 0.3347, 0.5], ["O", "4i", 0.2737, 0, 0.3059], ["O", "8j", 0.2343, 0.1754, 0.6953]], "relaxed_in": "r²SCAN+U (U = 2.3 eV on Co)", "starting_structure": "a calculated one from the Alexandria database"}, "ground_state": {"method": "r²SCAN+U", "program": "dft", "energy_above_hull_meV_per_atom": 0}, "notes_on_the_results": {"notes": ["By their coarse meshes of k-points, the list's energies can be several meV off.", "The lowest orders that were compared lie within 1 meV per magnetic atom of each other, so in this method the crystal would order only below about 10 K, if at all, unless other pairs of spins couple more strongly.", "Spins are parallel out to 5.23 Å, and opposed in all of the Co–Co pairs at 5.29 Å and in all at 5.64 Å.", "This is the lowest state found from seven collinear starts. The list's distances and energies, per Co, are from rougher runs with fewer k-points, on the structure relaxed from parallel spins. With the full k-points, and relaxed only where that promised a gain, this state lies 0.6 meV per Co below parallel spins. Relaxing this order promised next to no gain, so its structure is the one to which the parallel start relaxed. The list leaves out further states, from −0.2 up.", "The electrons with a U may settle in several states, and this is the lowest that a search found in this cell."]}}